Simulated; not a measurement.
{"formula": "La2MoO6", "space_group": "I4_1/acd", "property": "point defect", "of": {"defect": "Zr on La's site"}, "method": {"name": "HSE06 supercell at one k-point, with the atoms held where r²SCAN left them after a search in PBEsol, and corrected for its size", "program": "VASP 6.6.1, with our DFT code for the band gap and the permittivities, and pydefect 0.10.1 for the correction", "known_error": "Twenty donors' levels were 0.13 eV from measured ones on average, but the eight deeper than 0.1 eV were 0.3 off and the worst 1.2."}, "notes": ["Charges from +1 to −1 were calculated, in a supercell of 144 atoms whose images lie 11.6 Å apart. There, at one mean-value k-point, away from Γ, VASP relaxed eleven defect structures with PBEsol, and then, with r²SCAN, the best at each charge that the defect held. A relaxation stops, often at its first step in the second functional, once it is predicted to gain under 4 meV more in the first or 8 meV in the second, and that gain is counted. One that runs out of steps may have up to 50 meV left. The size correction (after Kumagai and Oba) uses a static permittivity of 13.6 to 15.5 by axis.", "Only the nearest neighbours are listed, so longer bonds may be left out.", "In such a compound of Mo, HSE06's gap may be too wide as well as too narrow, and the levels' depths err with it.", "The remaining notes are on the crystal's structure and ground state.", "In a wide-gap oxide of Ti, V, Nb, Ta, Mo or W, the gap in r²SCAN is typically 0 to 15% below the measured edge of absorption, by our tests."], "caution": "Some of these results are doubtful; see the notes after them.", "values": {"host_band_gap_eV": 4.0, "stable_charges": [1, 0], "further_charges_may_be_stable": true, "transition_levels": [{"charges": "+1/0", "above_valence_band_eV": null, "below_conduction_band_eV": null}]}, "structure": {"origin_choice": 2, "cell": {"a": 5.8, "c": 32.116}, "sites": [["La", "16d", 0, 0.25, 0.0385], ["Mo", "8a", 0, 0.25, 0.375], ["O", "16e", 0.2439, 0, 0.25], ["O", "32g", 0.1667, 0.0816, 0.8398]], "relaxed_in": "r²SCAN", "starting_structure": "a calculated one from the Materials Project"}, "ground_state": {"method": "r²SCAN", "program": "our DFT code", "energy_above_hull_meV_per_atom": 0, "magnetic_order": "none"}, "notes_on_the_results": {"notes": ["VASP then ran HSE06 on two of the defect's structures and on the perfect cell, with the atoms held. Those are the states that were stable in r²SCAN or might become so, with any other spin that lay lowest in PBEsol but that neither of the two could hold, and the hybrid hasn't tested any other charge. The valence-band top is the perfect cell's highest level, moved by r²SCAN's step from its k-point to the true top, and the gap of 4.0 eV is HSE06's by our DFT code.", "As the Fermi level rises through the gap, the defect's charge goes from +1 to 0. (+1/0) isn't settled: at a charge of 0, the study in r²SCAN, with self-interaction taken out, traps its electron, and the hybrid binds it less than that study does, and by under 0.6 eV if at all, on a structure from that study. It isn't known whether the defect can turn negative.", "Counting from the valence-band top, the study from r²SCAN's energies, in the same gap, has (+1/0) at 2.95 eV. That study's energy at a charge of 0 isn't plain r²SCAN's, whose self-interaction tends to spread a carrier. The trapped electron's energy is taken from its orbital, as calculated in the same structure without that carrier.", "At a charge of +1, it has 8 O at 2.06 to 2.78 Å, where La had 8 O at 2.37 to 2.72 Å, and lies 0.3 Å off the site.", "With self-interaction taken out, the study in r²SCAN traps an electron 1.05 eV from the conduction-band bottom, at a charge of 0. Methods can differ by half an eV or more on such a carrier, even on one structure.", "Where Zr has a partly filled d or f shell, its levels are less sure, since its structures and spins come from semilocal functionals, and a hybrid too can misplace such a shell. At a charge of −1 the extra electrons spread widely from each of the search's usual starting structures that settled in PBEsol, whose conduction band lies too low. So four distorted starting structures were relaxed again at a k-point where that band lies 0.17 eV higher. None gave a settled structure with those electrons localised in the gap. A DX centre isn't ruled out.", "These further numbers aren't settled. A state at a charge of 0 isn't counted, since a carrier is bound less than in r²SCAN with its self-interaction taken out. If it is counted, then by HSE06's own states, at +1 and 0, (+1/0) lies 0.58 eV below the conduction-band bottom.", "No starting structure put a second electron into the first one's distortion, so a state with two may lie lower than any here, which would deepen its level or add one."]}, "run_times": {"this_property": ["Our DFT code, r²SCAN single point (36 atoms, 25 k-points): 23 s on 4 vCPUs (AMD EPYC).", "Our DFT code, HSE06 single point with band energies (36 atoms, 25 k-points, bands at 3 k-points): 5.9 min on 16 vCPUs (AMD EPYC).", "Our DFT code, r²SCAN single point with band energies (36 atoms, 49 k-points, bands at 4 k-points): 15 s on 16 vCPUs (AMD EPYC).", "Our DFT code, r²SCAN DFPT Γ-point phonons, permittivity and Born charges with their ground state (36 atoms, 25 k-points, further k-points of its own for the field's response): 2.3 min on 16 vCPUs (AMD EPYC).", "pydefect, finite-size charge corrections, 19 runs: 2 to 6 s each on 4 vCPUs, summing to 64 s.", "Its runs, timed or not, include those on the perfect crystal, and the semilocal search for the defect's structures."]}}